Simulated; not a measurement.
{"formula": "CuTiF6", "space_group": "P-1", "property": "band gap", "method": {"name": "HSE06, without phonons or spin–orbit coupling", "program": "dft", "known_error": "In our tests on 44 magnetic insulators of 3d metals, HSE06 missed the measured gap, mostly an edge of absorption, by 0.7 eV on average, and was usually too wide."}, "notes": ["Whether the gap is direct is judged in the zone of the magnetic cell, which is twice as large as the crystal's primitive cell and folds its bands.", "Excitations within a partly filled d shell can absorb light far below this gap.", "The remaining notes are on the crystal's structure and ground state.", "r²SCAN can choose the wrong magnetic order, or give one to a crystal that really has none."], "caution": "The crystal's structure or ground state is in some doubt; see the notes after the results.", "values": {"band_gap_eV": 4.56, "gap_type": "indirect, but nearly direct", "least_direct_gap_eV": 4.57, "sizes_of_the_largest_moments_within_atomic_spheres_μB": {"Cu": 0.85}}, "structure": {"cell": {"a": 4.99, "b": 5.098, "c": 5.292, "alpha": 62.46, "beta": 89.75, "gamma": 61.79}, "sites": [["Cu", "1a", 0, 0, 0], ["Ti", "1f", 0.5, 0, 0.5], ["F", "2i", 0.1445, 0.1122, 0.2495], ["F", "2i", 0.2476, 0.1194, 0.7429], ["F", "2i", 0.3985, 0.4529, 0.2724]], "relaxed_in": "r²SCAN", "starting_structure": "a calculated one from the Materials Project"}, "ground_state": {"method": "r²SCAN", "program": "dft", "energy_above_hull_meV_per_atom": 0, "band_gap_eV": 1.17, "magnetic_order": "antiferromagnetic"}, "notes_on_the_results": {"notes": ["The remaining notes are on the crystal's structure and ground state.", "Learned potentials relaxed some other structures of this formula and put them higher, and DFT didn't calculate them, so one may still be lower."]}, "run_times": {"this_property": ["HSE06 single point with band energies (16 atoms, 40 k-points, bands at 5 k-points, spin-polarised): 52 s on 16 vCPUs (AMD EPYC)."]}}